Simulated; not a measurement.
{"material": "amorphous As₁₇Ge₁₅Sb₅Te₆₃", "nominal_atomic_percent": {"As": 17.0, "Ge": 15.0, "Sb": 5.0, "Te": 63.0}, "how_its_cells_were_made": "A learned potential (a NEP) cooled 6 melts of about 100 atoms (starting temperature 1200 K) at 0.7 K/ps, under 0.3 GPa, and another, PET-MAD, annealed them. VASP, in r²SCAN+rVV10 without spin, then relaxed each glass's atoms and volume at 0 K. The melts were cooled under a load, which was chosen to bring six trial glasses near their measured densities. So fast a quench leaves more disorder than a real glass has, and the composition may really crystallise or unmix.", "cell": "Number 2 of 6. One cell's values scatter about the glass's.", "atoms_in_the_cell": {"As": 17, "Ge": 15, "Sb": 5, "Te": 63}, "structure": {"method": "A learned potential's quench, last relaxed in r²SCAN+rVV10 by our DFT code.", "cubic_cell_side_angstrom": 15.08, "positions_angstrom": {"As": [[7.9, 11.8, 9.51], [14.02, 9.82, 0.03], [13.19, 8.67, 13.07], [10.81, 9.54, 7.01], [14.79, 0.57, 5.52], [6.27, 10.34, 10.68], [9.44, 13.85, 14.22], [4.23, 11.09, 9.45], [14.04, 4.93, 8.0], [11.23, 7.88, 8.84], [10.22, 5.99, 7.63], [11.75, 4.16, 8.49], [9.89, 11.48, 10.92], [14.08, 6.51, 9.94], [1.45, 10.89, 3.0], [1.39, 3.56, 13.84], [12.39, 11.11, 4.33]], "Ge": [[5.33, 4.59, 0.74], [10.39, 13.89, 10.4], [8.55, 10.34, 7.63], [5.37, 12.03, 6.28], [5.58, 4.45, 12.36], [2.03, 12.95, 4.28], [9.18, 1.77, 7.49], [15.06, 5.12, 1.51], [6.24, 4.3, 8.49], [9.55, 2.36, 1.46], [1.49, 0.46, 12.06], [4.67, 10.74, 0.97], [12.32, 11.4, 0.84], [8.5, 11.94, 12.94], [4.51, 5.05, 4.87]], "Sb": [[1.06, 12.21, 13.61], [1.78, 3.56, 6.87], [4.79, 0.8, 6.46], [12.6, 2.03, 11.32], [11.65, 5.88, 0.43]], "Te": [[0.52, 9.92, 5.25], [8.92, 14.38, 8.24], [13.77, 6.92, 6.24], [7.5, 1.46, 5.51], [12.79, 4.31, 2.52], [12.83, 1.84, 14.17], [6.01, 12.44, 12.34], [4.61, 13.5, 4.21], [7.72, 11.41, 5.41], [8.63, 9.98, 14.71], [7.23, 8.19, 8.23], [5.11, 13.5, 8.46], [4.86, 6.39, 2.61], [11.19, 13.21, 5.43], [6.78, 5.28, 6.11], [1.94, 13.19, 11.04], [9.32, 0.4, 12.21], [5.34, 2.13, 1.7], [13.74, 12.62, 2.65], [5.54, 6.07, 10.31], [14.71, 5.58, 14.06], [7.25, 5.39, 14.18], [4.21, 9.86, 7.12], [1.51, 5.87, 10.62], [9.08, 8.0, 10.36], [0.27, 15.03, 14.31], [2.27, 8.55, 10.63], [12.17, 11.55, 8.08], [2.68, 6.22, 6.28], [1.18, 0.16, 3.37], [7.01, 11.72, 1.35], [1.04, 12.48, 6.64], [11.47, 0.85, 2.38], [3.56, 1.17, 13.56], [11.95, 13.08, 13.98], [12.35, 5.28, 11.39], [9.63, 14.07, 3.33], [8.39, 3.27, 9.52], [3.11, 12.78, 0.45], [14.31, 10.2, 9.2], [0.28, 2.36, 10.66], [14.59, 3.16, 5.04], [1.64, 3.14, 1.36], [5.76, 1.85, 12.08], [1.0, 7.28, 2.53], [1.62, 0.3, 7.36], [8.73, 4.12, 3.24], [13.42, 10.95, 11.74], [11.31, 6.27, 5.28], [13.51, 8.3, 2.11], [12.92, 14.4, 10.24], [3.85, 9.75, 3.26], [10.58, 10.38, 2.45], [3.36, 2.68, 4.57], [10.63, 8.18, 13.21], [4.78, 8.9, 14.15], [10.43, 3.48, 14.26], [9.21, 6.47, 1.82], [7.54, 0.78, 0.74], [2.12, 9.13, 13.36], [11.47, 2.47, 6.42], [3.52, 5.2, 13.87], [4.28, 2.62, 8.65]]}}, "density": {"method": "The volume that VASP's r²SCAN+rVV10 gave after the learned potential's quench.", "known_error": "It was about 4% under the measured density in 32 chalcogenide glasses and films.", "g_per_cm3": 5.33}, "thermal_conductivity": {"method": "Calculated by the harmonic theory of Allen and Feldman, in r²SCAN+rVV10 without spin, by our plane-wave PAW DFT code. That relaxed the cell's atoms again at its volume, to 0.003 eV/Å, and found its force constants by perturbation theory, at 300 eV and Γ. They were interpolated to 4×4×4 wavevectors. The long-ranged forces of the Born charges are left out in this cell, where the filled and empty levels at that k-point, which may be a defect's, lie within 0.5 eV, and the levels there are smeared by 0.05 eV. A mode's diffusivity sums its couplings to the others by the heat flux, and we gave that sum's delta function a Gaussian's standard deviation of 0.29 meV, which is four spacings of the lower half of the modes. The modes have Bose–Einstein statistics, and the structure is frozen at every temperature. Anharmonicity, the long free paths of sound waves, any electrons' heat and a film's interfaces are left out.", "known_error": "It usually reads low, and it failed its check on changes. For about 35 chalcogenide glasses and films at room temperature, it gave a median of about 0.75 of the measured value, and 0.6 to 1.15 for eight in ten. Most bulk selenides read about 0.7, as did Ge₂Sb₂Te₅, the best-measured film, while one laboratory's films and two Te-rich glasses mostly read high. It followed the changes among bulk Ge–Ga–Se glasses, but among like tellurides it did worse than assuming none. Other temperatures are unchecked, and many such glasses soften or crystallise below 600 K.", "cautions": ["Some of these results are doubtful; see the notes after them."], "at_300_k_w_per_m_k": 0.124, "along_x_y_and_z_at_300_k_w_per_m_k": [0.122, 0.13, 0.12], "by_temperature_w_per_m_k": {"100 K": 0.117, "150 K": 0.121, "200 K": 0.123, "250 K": 0.123, "300 K": 0.124, "400 K": 0.124, "500 K": 0.124, "600 K": 0.124}, "notes_on_the_results": {"cautions": ["In this cell, some interpolated modes away from Γ are imaginary, and are left out."]}}, "run_times": ["r²SCAN+rVV10 relaxation, perturbation theory and Allen–Feldman sums in our DFT code (100 atoms): 4,004 s on 16 vCPUs (AMD EPYC)."]}